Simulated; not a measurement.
{"film": "amorphous In–Ga–Zn oxide (In:Ga:Zn = 2:3:1)", "defect": "an oxygen vacancy", "method": "Plane-wave PAW DFT in VASP 6.6.1, with the potentials In_d, Ga_d_GW, Zn, O and H, at 450 eV, in a periodic amorphous cell of about 72 metal atoms, made self-consistent at the one k-point (¼, ¼, ¼). Each run begins with a rough one in PBEsol, which in a charged cell gives a BRMIX warning, as it starts from neutral atoms. Every run is a single point at a structure that r²SCAN relaxed in our DFT code, in a cell that a learned potential had quenched. A defect's structure is a minimum from a search about one site. It needn't be the lowest there, nor its charge the stable one. The cell has one defect for about 100 O, and a uniform background cancels any charge. Its O are matched to the perfect film's by the least movement, which also names any vacant site, and a distance from the defect is from the nearest of that site and its H. r²SCAN and LAK are meta-GGAs, and HSE06 is a screened hybrid. A shift is a core electron's binding energy, as XPS sees it, less its element's mean in the perfect cell. An initial-state shift has no hole, and is that of the depth of r²SCAN's 1s level, for the metals too. A shift with the hole comes from the cost in total energy of taking an electron from one atom's O 1s, In 3d, Ga 2p or Zn 2p shell and out of the cell, while the valence electrons relax, without spin, and the atoms and the other core electrons are held. That cost less the 1s level's depth is set against its mean over eight O, or two atoms of that metal, drawn at random from the perfect cell, and the difference is added to the initial-state shift. A defect's cell is aligned with the perfect one on the levels of the half of the atoms that lie furthest from the defect. The atoms described are any hydroxyl's O, the nearest metal to any H on metal and, where electrons are trapped, the nearby metal or pair of metals whose spheres gain most s electrons in r²SCAN. Beside an H, those must also match the metals that hold the electrons in our DFT code. If that leaves no O or no metal, the most changed one is added, which is that within 4 Å whose 1s level the defect moves most, up or down. In, Ga and Zn count as bonded to O within 2.65, 2.35 and 2.5 Å, and to H within 2.45, 2.2 and 2.25, and H to O within 1.3.", "film's_making": "The film is modelled by 8 cubic, periodic and stoichiometric cells of 174 atoms, with no surface and no hydrogen of their own. A learned potential cooled each from a melt, at 10 K/ps from 1,900 to 700 K, at no pressure. r²SCAN relaxed the cells to zero pressure, though a cube keeps a shear stress of about 1 GPa, and aged them: it put a vacancy (neutral, and +2) or a proton at each O, or a hydride beside each metal atom, relaxed, undid that and relaxed again, and kept any form that was over 0.04 eV lower with no O–O or metal–metal bond. A wider search can still find lower ones. A sputtered or ALD film isn't made so, and its structure may differ.", "known_errors": "An initial-state shift can have the wrong sign beside a defect: in our first 450 or so defects, r²SCAN's hole added 0.4 to 1.0 eV at a hydroxyl, and took 0.3 to 1.0 eV from a metal with trapped electrons, 0.2 ± 0.1 from a hydride's metal and 0.1 ± 0.2 from an O beside a vacancy. Beside a charged defect that was alone, with no free carriers, the shifts would be roughly 0.2 eV higher for each positive charge and lower for each negative one, which can be 100% of them, and that isn't added. The few drawn atoms leave the zero of the shifts with a hole unsure by about 0.04 eV, or 8% of a shift of 0.5 eV. In five defects' cells, a cutoff of 600 eV or four k-points moved r²SCAN's shifts by at most 0.01 eV, or 2% of their mean size. Between gases, such shifts were within about 5% of those of PySCF with all electrons, though each metal had only two or three gases. No larger cell was tried, and no second code has repeated a film.", "lab_check": "Against hydroxyls' measured O 1s shifts in eight crystalline hydroxides and oxyhydroxides, r²SCAN's were 14% (0.16 eV) off on average, mostly too small, which passes our bar of 25%. LAK's and HSE06's were 12% off. In amorphous InGaZnO₄, ZnGa₂O₄ and ZnAl₂O₄, seven separations of O 1s from a metal's line, less the same in that metal's own oxide, were 92% (0.23 eV) off in r²SCAN, which misses that bar, though the sources themselves scatter by 0.1 to 0.3 eV. The shifts of metal–metal bonds in GaSe and InSe had the right sign and were 33% too small, but are too few for a test. No shift at a vacancy or a hydride was checked.", "series": "XPS shifts: oxygen vacancies in amorphous In–Ga–Zn oxide (In:Ga:Zn = 2:3:1)", "cell": {"name": "cell 1, site 82", "atoms_with_no_defect": "In24 Ga36 Zn12 O102", "side_Å": 13.03, "film's_density_g/cm³": 5.81}, "charge": "0", "metals_about_the_vacant_site_in_the_perfect_film": "In2GaZn", "atoms_within_4_Å_of_the_defect_or_described_below,_by_their_numbers_in_this_cell,_xyz_in_Å": "the vacant site: 0.00 0.00 0.00; Ga 30: 0.79 0.31 1.30; In 14: -1.66 -0.45 0.31; O 101: 1.93 -0.01 -0.20; Zn 63: 1.11 -1.70 -0.65; O 108: -1.37 -0.03 -1.79; In 23: -0.10 1.57 -1.98; O 102: -1.05 -2.56 -0.26; O 96: -1.40 2.57 -0.31; O 88: 0.98 2.03 1.93; O 123: -1.92 -0.10 2.50; O 90: 1.19 -0.88 2.79; O 89: 1.31 2.81 -1.19; O 83: 0.77 -2.50 -2.35; In 1: 0.24 3.48 0.60; O 167: -3.65 0.41 0.16; O 105: 2.02 -3.19 0.30; O 136: 0.80 0.68 -3.72; Ga 49: -2.28 -0.78 -3.16", "about_this_form": ["In r²SCAN this form's highest filled level lies 0.3 to 0.7 eV under the conduction edge. "], "atoms": [{"line": "O 1s of atom 101", "is": "the most changed O within 4 Å", "neighbours_(and_how_many_O_each_metal_has)": "Ga at 1.90 Å (3 O), Zn at 1.94 Å (4 O), In at 2.13 Å (5 O)", "from_the_defect_Å": 1.94, "in_the_perfect_film": "Ga at 1.84 Å (4 O), Zn at 2.02 Å (4 O), In at 2.04 Å (5 O)", "moved_from_there_Å": 0.69, "initial-state_shift_in_r²SCAN_eV": 0.05, "of_which_the_change_from_the_perfect_film_eV": 0.51, "shift_with_the_hole_eV": {"r²SCAN": -0.36, "LAK": -0.39, "HSE06": -0.4}}, {"line": "In 3d of atom 14", "is": "a metal with a share of the trapped electrons", "neighbours": "O at 2.16, 2.17, 2.23 and 2.27 Å; nearest metal Ga at 2.75 Å", "from_the_defect_Å": 1.75, "in_the_perfect_film": "O at 2.10, 2.11, 2.17, 2.18, 2.22 and 2.49 Å; nearest metal Ga at 2.99 Å", "moved_from_there_Å": 0.4, "s_electrons_gained_in_r²SCAN": 0.11, "initial-state_shift_in_r²SCAN_eV": 0.43, "of_which_the_change_from_the_perfect_film_eV": 0.26, "shift_with_the_hole_eV": {"r²SCAN": -0.14, "LAK": -0.14, "HSE06": -0.19}}, {"line": "Ga 2p of atom 30", "is": "a metal with a share of the trapped electrons", "neighbours": "O at 1.85, 1.91 and 1.95 Å; nearest metal In at 2.75 Å", "from_the_defect_Å": 1.55, "in_the_perfect_film": "O at 1.80, 1.84, 1.86 and 1.90 Å; nearest metal Zn at 2.79 Å", "moved_from_there_Å": 0.44, "s_electrons_gained_in_r²SCAN": 0.09, "initial-state_shift_in_r²SCAN_eV": -0.01, "of_which_the_change_from_the_perfect_film_eV": 0.16, "shift_with_the_hole_eV": {"r²SCAN": -0.71, "LAK": -0.77, "HSE06": -0.75}}], "other_atoms_within_4_Å": {"columns": "the atom (and its neighbours), its distance from the defect in Å, its initial-state shift in r²SCAN, and the change in that from the perfect film, in eV", "rows": ["Zn 63 (4 O) 2.14 0.48 0.20", "O 108 (In2Ga) 2.25 -0.01 0.26", "In 23 (5 O, was 6 O) 2.53 0.15 0.26", "O 102 (InGa2Zn, was InGa2) 2.78 0.05 0.09", "O 96 (In4) 2.94 -0.36 0.06", "O 88 (InGaZn) 2.97 -0.14 -0.16", "O 123 (In3Zn) 3.15 -0.24 -0.03", "O 90 (InGa2) 3.16 0.40 -0.15", "O 89 (In3) 3.32 -0.65 0.09", "O 83 (InGaZn) 3.52 0.06 -0.11", "In 1 (6 O) 3.54 -0.38 0.01", "O 167 (In2Ga) 3.68 0.06 0.00", "O 105 (In2Zn2) 3.78 0.37 0.04", "O 136 (In2Ga) 3.86 -0.10 -0.13", "Ga 49 (4 O) 3.97 0.21 0.09"]}, "initial-state_shifts_in_r²SCAN_of_the_cell's_101_O": {"mean_change_from_the_perfect_film_of_the_12_within_4_Å_eV": 0.04, "greatest_eV": {"here": 1.17, "at_the_same_sites_in_the_perfect_film": 1.22}, "number_over_+0.8_eV": {"here": 2, "at_the_same_sites_in_the_perfect_film": 3}}, "mean_seconds_for_one_hole_on_16_vCPUs,_with_the_last_two_starting_from_r²SCAN's_orbitals": {"the start in PBEsol": 414, "r²SCAN": 633, "LAK": 744, "HSE06": 3426}, "run_times": ["r²SCAN ground state, with core levels and field gradients, in VASP, 2 runs (173 to 174 atoms): 530 to 1,014 s each on 16 vCPUs (AMD EPYC, Intel Xeon).", "single points with a core hole in r²SCAN, then LAK, then HSE06, in VASP, 3 runs (173 atoms): 4,966 to 5,478 s each on 16 vCPUs (AMD EPYC, Intel Xeon).", "LAK ground state, with core levels and field gradients, in VASP (173 atoms): 911 s on 16 vCPUs (AMD EPYC).", "HSE06 ground state, with core levels and field gradients, in VASP (173 atoms): 3,550 s on 16 vCPUs (AMD EPYC)."]}